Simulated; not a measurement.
{"formula": "Zn2MnCl6", "space_group": "C2/c", "property": "electric field gradients and quadrupole couplings", "method": {"name": "r²SCAN+U+rVV10 (U = 1.7 eV on Mn)", "program": "dft", "known_error": "In our tests on 74 crystals, none a known magnet or with a U, 83 quadrupole couplings lay typically 10% from the measured ones, but small ones can be far off, and in four salts with nearly degenerate d orbitals Fe's Mössbauer splittings were mostly 1.6 to 3 times too large."}, "notes": ["The gradients are for atoms at rest. Vzz is the tensor's principal value of largest size. A coupling is the size of eQVzz/h, for the isotope's tabulated quadrupole moment Q (Stone, IAEA, INDC(NDS)-0833, 2021). A site's number counts its element's sites in the structure's order.", "The gradients are those of the magnetic state, whose order, uneven filling of the orbitals or slight distortion can give a site a gradient or an asymmetry that the structure's symmetry forbids. Where it makes a site's atoms differ, the largest is given. An NQR line leaves out the hyperfine field of that order, which would split it.", "The remaining notes are on the crystal's structure and ground state.", "In our tests on five chlorides and bromides, the gap in r²SCAN with a U was up to 1.5 eV too narrow.", "r²SCAN+U+rVV10 can choose the wrong magnetic order, or give one to a crystal that really has none."], "caution": "Some of these results are doubtful; see the notes after them.", "structure": {"cell": {"a": 11.993, "b": 10.929, "c": 6.439, "beta": 100.22}, "sites": [["Zn", "8f", 0.188, 0.0832, 0.3145], ["Mn", "4e", 0, 0.3949, 0.25], ["Cl", "8f", 0.1158, 0.4221, 0.6224], ["Cl", "8f", 0.1285, 0.2503, 0.1241], ["Cl", "8f", 0.1257, 0.0863, 0.6255]], "relaxed_in": "r²SCAN+U+rVV10 (U = 1.7 eV on Mn)", "starting_structure": "a calculated one from the Alexandria database"}, "values": {"sites": {"Zn": {"Vzz_1e21_V_per_m2": 2.06, "asymmetry": 0.32, "isotope": "67Zn", "quadrupole_coupling_size_MHz": 6.06, "highest_NQR_line_MHz": 1.78}, "Mn": {"Vzz_1e21_V_per_m2": 1.25, "asymmetry": 0.67, "isotope": "55Mn", "quadrupole_coupling_size_MHz": 9.95, "highest_NQR_line_MHz": 2.78}, "Cl1": {"Vzz_1e21_V_per_m2": -9.43, "asymmetry": 0.98, "isotope": "35Cl", "quadrupole_coupling_size_MHz": 18.6, "highest_NQR_line_MHz": 10.7}, "Cl2": {"Vzz_1e21_V_per_m2": 12.4, "asymmetry": 0.64, "Vzz_axis": "at 17° to its shortest bond (to Zn)", "isotope": "35Cl", "quadrupole_coupling_size_MHz": 24.4, "highest_NQR_line_MHz": 13.0}, "Cl3": {"Vzz_1e21_V_per_m2": -12.6, "asymmetry": 0.82, "Vzz_axis": "at 89° to its shortest bond (to Zn)", "isotope": "35Cl", "quadrupole_coupling_size_MHz": 24.8, "highest_NQR_line_MHz": 13.7}}}, "ground_state": {"method": "r²SCAN+U+rVV10", "program": "dft", "energy_above_hull_meV_per_atom": 19, "magnetic_order": "antiferromagnetic"}, "notes_on_the_results": {"notes": ["By Löwdin's projections, Cl1's p orbital along the axis of Vzz holds 1.96 electrons, and the two across it 1.85 each on average; Cl2's p orbital along the axis of Vzz holds 1.78 electrons, and the two across it 1.94 each on average; Cl3's p orbital along the axis of Vzz holds 1.98 electrons, and the two across it 1.83 each on average. These counts move charge from anions to cations, so they compare only between sites with like neighbours, and to about 0.03 electron. In our tests an imbalance of under 0.2 electron followed the gradient poorly.", "Where the asymmetry is near 1, Vzz's sign and axis say little.", "The remaining notes are on the crystal's structure and ground state.", "The crystal's relaxation moved far from the starting structure."]}, "run_times": {"this_property": ["r²SCAN+U+rVV10 single point with electric field gradients (36 atoms, 48 k-points, spin-polarised): 38 s on 16 vCPUs (AMD EPYC).", "r²SCAN+U+rVV10 single point (36 atoms, 48 k-points, spin-polarised): 1.8 min on 16 vCPUs (Intel Xeon).", "Together these used 39 vCPU-minutes."]}}